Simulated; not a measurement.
{"formula": "Rb2SnI2Cl2", "space_group": "I4/mmm", "property": "refractive index and optical absorption", "method": {"name": "r²SCAN+rVV10 by independent particles, moved to HSE06's gap, without excitons, local fields, phonons or spin–orbit coupling", "program": "dft", "known_error": "In our tests on 54 crystals with direct gaps over 1.2 eV, it missed the refractive index measured below the gap by 3% on average, while Abbe numbers were about a quarter too high, and absorption near the edge was often only half the measured."}, "notes": ["If p, d or f levels of I form a band edge, spin–orbit coupling mixes them, which can shrink the spread between polarisations.", "The onsets share the error of HSE06's gap. In our tests on 31 oxides and halides of Zn, Cd, Ga, In, Ge, Sn or Sb, HSE06's gap was nearly always narrower than the measured one, by 0.55 eV on average.", "If this is a halide perovskite, its gap with the coupling is far too narrow: in our tests by 0.5 eV with germanium, and in static cubic cells by 1.1 to 2.1 with tin and 1.5 with lead.", "Coordinates of k are in the reciprocal axes of the conventional cell.", "The remaining notes are on the crystal's structure and ground state.", "The gap of a halide in r²SCAN+rVV10 is typically 25 to 35% too narrow, by our tests.", "With spin–orbit coupling a gap in r²SCAN+rVV10 is usually too narrow, so it needn't be nearer the real one than the gap without."], "caution": "Some of these results are doubtful; see the notes after them.", "structure": {"cell": {"a": 5.48, "c": 18.259}, "sites": [["Rb", "4e", 0, 0, 0.3716], ["Sn", "2a", 0, 0, 0], ["I", "4e", 0, 0, 0.1721], ["Cl", "4c", 0, 0.5, 0]], "relaxed_in": "r²SCAN+rVV10", "starting_structure": "a calculated one, made by putting other elements into a structure from the Materials Project or the Crystallography Open Database and relaxing it with the learned potential PET-OMat"}, "values": {"refractive_index_at_long_wavelengths": 2.07, "electronic_permittivity": 4.29, "refractive_index_at_589_nm": 2.32, "refractive_index_at_589_nm_by_polarisation": {"across c": 2.39, "along c": 2.23}, "birefringence_at_long_wavelengths": 0.013, "birefringence_at_589_nm": 0.157, "abbe_number": null, "onset_of_direct_absorption_at_1_per_μm_eV": 1.9, "onset_above_band_gap_eV": 0.0, "onset_of_direct_absorption_at_10_per_μm_eV": 2.89, "direct_absorption_at_589_nm_per_μm": 8.8, "efficiency_of_an_ideal_solar_cell_0.5_μm_thick_by_direct_absorption_percent": 24.8}, "ground_state": {"method": "r²SCAN+rVV10", "program": "dft", "energy_above_hull_meV_per_atom": 32, "magnetic_order": "none"}, "notes_on_the_results": {"notes": ["Every transition is moved up by 0.35 eV, which makes the least direct gap 1.90 eV, as in HSE06. That is also its band gap.", "The transition across r²SCAN+rVV10's least direct gap, at the zone-boundary point k = (0.5, 0.5, 0), is allowed: its Kane energy 2|p|²/m is 3.16 eV, as a mean over polarisations (4.7 across c and 0.00 along c). Another strong transition lies only 0.13 eV higher, and isn't counted.", "Some polarisation reaches 1 per μm at 1.90 eV, and at 2.85 eV all of them do, a spread of 0.95 eV. By axis, it is first reached at 1.90 eV across c and 2.85 eV along c.", "Up to 9 eV, the mean ε₂, smoothed by 0.1 eV, has 6 peaks, of which the lowest in energy and the most prominent are 1.8 at 2.2 eV, 4.0 at 4.8 eV, 3.3 at 6.2 eV and 4.8 at 7.2 eV.", "Light of 589 nm lies above the direct gap, so the index there is the real part of a complex one, which we haven't tested and which can change fast with the wavelength. The mean index doesn't rise from 656 nm to 486, where it is 2.48 and 2.16, so it has no Abbe number.", "Sunlight (AM1.5G) offers 17.0 mA/cm² above the band gap of 1.90 eV, of which a film 500 nm thick on a mirror, with no reflection at its front, absorbs 16.8. With only the radiative loss of a perfect absorber with that gap, a film's efficiency would be 24.8%.", "Spin–orbit coupling, which is left out, narrows the least direct gap by 0.18 eV, and may move the onsets by as much. The absorption at 589 nm could then be much stronger."]}, "run_times": {"this_property": ["HSE06 single point with band energies (7 atoms, 75 k-points, bands at 2 k-points): 14 s on 16 vCPUs (Intel Xeon).", "r²SCAN+rVV10 single point with independent-particle optics (7 atoms, 75 k-points, 87 bands, k·p interpolation between the k-points): 31 s on 4 vCPUs (Intel Xeon).", "r²SCAN+rVV10 single point with independent-particle optics (7 atoms, 75 k-points, 1 k-point for the optics, 16 empty bands): 27 s on 4 vCPUs (Intel Xeon).", "Together these used 7.6 vCPU-minutes."]}}